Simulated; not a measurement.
{"material": "amorphous Ge₂₅As₁₅Te₆₀", "family": "selector and phase-change alloys", "design": {"base": "Te", "second": "As", "second_percent": 15, "third": "Ge", "third_percent": 25, "fourth": null, "fourth_percent": 0}, "nominal_atomic_percent": {"As": 15.0, "Ge": 25.0, "Te": 60.0}, "method": "One cell of this glass, which learned potentials quenched from the melt and DFT then relaxed. One cell's values scatter about the glass's. The melts were cooled under a load, which was chosen to bring six trial glasses near their measured densities. So fast a quench leaves more disorder than a real glass has, and the composition may really crystallise or unmix. VASP then calculated the cells in r²SCAN+rVV10 at one k-point, without spin. A cell counts as relaxed if no force is over 0.15 eV/Å. A learned potential proposes how the ions follow a strain or a field, and directions in which it slides are pinned. That can leave one cell's modulus a fifth too high. The moduli are Voigt's averages, an upper bound. Neighbours are counted within 0.4 Å of the sum of their covalent radii but not across four-membered rings, and their means are over the atoms. The mean bond length averages each kind of bond's median. The formation energy is from the elements' crystals and molecules, whose runs had their own cutoff and k-meshes, with no correction. The electrons' responses are plain r²SCAN's. The spectrum is of independent electrons on a finer mesh, with the empty bands raised by HSE06's shift. Tauc's line is fitted where α is 100,000 to 400,000 per cm. The index is at 1550 nm, from that spectrum alone. The index leaves out the defects' absorption, below the Tauc gap or under 0.25 eV in r²SCAN. A nearly gapless cell's index can be a fifth from the others'.", "check_against_measurements": {"summary": "Against measurements on chalcogenide films and glasses, this method's mean error, and its root-mean-square error in a change, were: density 3% low and 4% (32 cases, and 1 with no value); Young's modulus 14% low and 20% (32 cases); index 7% high and 11% (18 cases); dielectric constant κ 4% high and 24% (8 cases, and 2 with no value); Tauc gap 22% low and 29% (27 cases). Over amorphous materials of all sorts, they were 1% high and 2% for 50 bond lengths, and 1% high and 13% for 53 coordination numbers. Between like materials the Tauc gap did no better than predicting no change. There were too few cases to judge dielectric constant κ. No formation energy or thermal conductivity was compared.", "properties": {"density": {"bar": "met", "least_change_taken_as_resolved": "10%"}, "Young's modulus": {"bar": "missed, with an error in a change of 20%, against a bar of 13% and 44% for predicting no change", "least_change_taken_as_resolved": "22%"}, "refractive index": {"bar": "missed, with an error in a change of 11%, against a bar of 3.5% and 22% for predicting no change", "least_change_taken_as_resolved": "13%"}, "mean bond length": {"bar": "missed, with an error in a change of 2.7% among films, against a bar of 2% and 22% for predicting no change", "least_change_taken_as_resolved": "4%"}, "mean coordination number": {"bar": "missed, with an error in a change of 13% (15% among films), against a bar of 10% and 69% for predicting no change", "least_change_taken_as_resolved": "17%"}}, "failed": {"Tauc gap, between like materials": "an error in a change of 29%, against a bar of 9% and 24% for predicting no change"}}, "atoms_in_the_cell": {"As": 16, "Ge": 26, "Te": 62}, "density_g_per_cm3": 5.434, "youngs_modulus_gpa": 22.679, "mean_coordination": 2.673, "mean_bond_length_angstrom": 2.667, "formation_energy_ev_per_atom": 0.082, "bulk_modulus_gpa": 18.58, "shear_modulus_gpa": 8.746, "failures": [], "structure_from_the_learned_potential": {"cubic_cell_side_angstrom": 14.947, "positions_angstrom": {"As": [[2.156, 0.725, 8.343], [14.421, 4.645, 6.645], [11.498, 4.228, 1.447], [3.523, 13.217, 13.373], [7.457, 2.213, 12.38], [1.759, 5.377, 5.985], [3.411, 3.94, 7.161], [2.009, 3.927, 4.005], [9.77, 9.477, 5.201], [7.107, 0.217, 0.626], [5.856, 13.715, 4.271], [11.791, 3.129, 3.661], [4.352, 5.79, 8.585], [9.065, 0.746, 8.744], [1.283, 11.599, 2.424], [11.92, 14.729, 11.362]], "Ge": [[7.685, 2.133, 2.093], [1.736, 12.376, 6.206], [8.831, 4.385, 8.692], [6.587, 9.008, 9.308], [6.359, 10.792, 14.483], [9.631, 11.832, 4.634], [0.4, 12.679, 0.379], [12.05, 3.984, 9.499], [0.038, 13.057, 9.807], [13.303, 6.639, 10.245], [0.664, 1.747, 11.741], [9.407, 3.173, 0.588], [7.418, 9.327, 5.815], [11.038, 6.835, 7.299], [5.616, 3.367, 2.935], [12.098, 0.164, 1.009], [4.031, 9.161, 11.962], [2.526, 9.364, 1.047], [10.38, 6.033, 2.656], [0.637, 6.423, 13.475], [5.247, 14.555, 2.044], [7.154, 6.815, 2.687], [2.873, 5.353, 10.523], [10.355, 14.236, 2.68], [13.439, 4.893, 4.325], [9.322, 12.363, 10.633]], "Te": [[1.928, 4.236, 14.167], [0.297, 5.115, 2.452], [4.747, 8.538, 14.658], [11.296, 13.327, 9.214], [10.915, 9.856, 7.518], [4.228, 4.858, 12.726], [4.284, 11.624, 4.253], [4.31, 0.593, 5.36], [11.828, 7.836, 13.419], [8.354, 9.564, 12.892], [0.987, 3.744, 9.806], [9.08, 7.558, 1.03], [8.631, 12.214, 2.277], [14.138, 10.122, 3.042], [1.09, 8.807, 4.658], [0.163, 8.318, 0.214], [13.763, 7.158, 7.542], [13.166, 5.432, 13.15], [1.273, 0.206, 0.187], [3.954, 9.837, 8.969], [9.27, 9.775, 9.982], [14.245, 10.949, 6.504], [7.254, 7.288, 7.385], [5.467, 1.48, 13.962], [1.525, 7.478, 11.221], [8.336, 4.497, 13.536], [8.935, 1.076, 4.077], [10.515, 6.472, 10.019], [13.548, 1.342, 10.011], [8.573, 13.104, 6.639], [5.435, 11.791, 12.144], [6.982, 2.227, 7.985], [0.26, 10.512, 9.086], [10.358, 1.143, 14.169], [13.036, 9.218, 11.26], [0.586, 2.089, 5.272], [9.882, 2.623, 10.525], [6.181, 7.486, 11.464], [13.675, 12.946, 12.125], [6.528, 11.365, 7.255], [12.191, 7.171, 4.128], [0.043, 14.218, 7.373], [3.664, 1.723, 2.317], [6.066, 9.115, 3.583], [4.014, 12.525, 1.003], [11.82, 13.189, 4.607], [2.212, 14.407, 10.66], [12.714, 12.571, 0.25], [8.502, 5.221, 4.317], [5.325, 5.422, 1.372], [2.896, 7.533, 3.005], [9.616, 12.119, 13.216], [13.613, 1.277, 3.178], [5.374, 4.551, 5.358], [7.467, 14.173, 10.182], [1.153, 13.769, 3.952], [13.968, 1.453, 14.174], [2.891, 7.723, 7.482], [1.632, 11.336, 13.35], [4.127, 14.083, 7.727], [5.714, 2.981, 10.447], [10.921, 3.791, 7.024]]}}, "structure_relaxed_by_dft": {"cubic_cell_side_angstrom": 14.979, "positions_angstrom": {"As": [[1.765, 0.991, 8.014], [14.432, 4.632, 6.746], [11.524, 4.228, 1.468], [3.384, 13.24, 13.297], [7.391, 2.186, 12.39], [1.732, 5.472, 6.16], [3.475, 4.188, 7.42], [2.312, 3.775, 4.44], [9.765, 9.416, 5.032], [7.067, 0.238, 0.529], [6.161, 13.975, 4.21], [11.761, 3.124, 3.714], [4.404, 6.066, 8.825], [9.008, 0.759, 8.663], [1.414, 11.584, 2.536], [12.107, 14.666, 11.304]], "Ge": [[7.703, 2.15, 2.003], [1.789, 12.336, 6.345], [8.767, 4.394, 8.766], [6.697, 9.234, 9.151], [6.312, 10.872, 14.588], [9.648, 11.79, 4.53], [0.485, 12.659, 0.488], [11.955, 3.977, 9.439], [0.34, 12.874, 9.858], [13.388, 6.616, 10.339], [0.711, 1.537, 11.683], [9.442, 3.203, 0.56], [7.368, 9.159, 5.599], [10.956, 6.863, 7.255], [5.697, 3.352, 2.997], [12.223, 0.162, 0.984], [3.999, 9.428, 11.951], [2.439, 9.266, 1.008], [10.421, 6.042, 2.659], [0.52, 6.418, 13.555], [5.223, 14.691, 2.022], [7.139, 6.815, 2.576], [2.838, 5.533, 10.675], [10.421, 14.285, 2.629], [13.532, 4.83, 4.361], [9.312, 12.437, 10.591]], "Te": [[1.972, 4.318, 14.227], [0.549, 4.572, 2.643], [4.758, 8.586, 14.711], [11.304, 13.351, 9.171], [10.839, 9.787, 7.391], [4.257, 5.003, 12.819], [4.597, 11.883, 4.618], [4.866, 0.893, 5.394], [11.744, 7.676, 13.494], [8.348, 9.709, 12.896], [1.041, 3.775, 10.036], [9.13, 7.536, 0.969], [8.75, 12.224, 2.127], [14.171, 10.277, 3.111], [0.88, 8.576, 4.623], [14.952, 8.319, 0.242], [13.746, 7.103, 7.524], [13.137, 5.283, 13.185], [1.328, 0.169, 0.25], [3.8, 10.247, 9.141], [9.319, 9.789, 10.054], [14.372, 10.786, 6.446], [7.289, 7.272, 7.385], [5.382, 1.505, 13.959], [1.338, 7.579, 11.314], [8.341, 4.483, 13.514], [9.025, 1.102, 3.987], [10.571, 6.465, 9.986], [13.586, 1.412, 9.985], [8.447, 13.011, 6.535], [5.435, 11.876, 12.213], [6.875, 2.29, 8.093], [0.051, 10.347, 9.146], [10.506, 1.228, 14.166], [12.988, 9.165, 11.363], [0.875, 1.753, 5.495], [9.887, 2.527, 10.537], [6.151, 7.807, 11.361], [13.99, 13.051, 12.121], [6.299, 11.29, 6.977], [12.368, 7.161, 3.991], [14.887, 14.042, 7.487], [3.657, 1.85, 2.222], [5.915, 9.01, 3.391], [4.073, 12.626, 0.957], [11.793, 13.274, 4.642], [2.581, 14.106, 10.494], [12.85, 12.565, 0.445], [8.478, 5.346, 4.308], [5.349, 5.348, 1.366], [2.554, 7.25, 2.836], [9.721, 12.226, 13.167], [13.475, 1.169, 3.224], [5.268, 4.731, 5.407], [7.413, 14.231, 10.114], [1.275, 13.748, 4.074], [14.063, 1.459, 14.252], [3.0, 8.017, 7.7], [1.625, 11.207, 13.481], [3.973, 14.543, 7.722], [5.66, 3.094, 10.591], [10.758, 3.693, 7.008]]}}, "run_times": ["melt and quench on a learned NEP in LAMMPS, and an anneal on PET-MAD-S 1.6, 6 runs (96 to 104 atoms): 711 to 915 s each on 4 vCPUs (AMD EPYC, Intel Xeon).", "r²SCAN+rVV10 relaxation in VASP, 6 runs (96 to 104 atoms): 555 to 1,288 s each on 16 vCPUs (AMD EPYC, Intel Xeon).", "r²SCAN response to a field in VASP, 4 runs (96 to 104 atoms): 2,801 to 4,107 s each on 16 vCPUs (AMD EPYC, Intel Xeon).", "r²SCAN+rVV10 force constants in VASP, 4 runs (96 to 104 atoms): 519 to 1,252 s each on 16 vCPUs (AMD EPYC, Intel Xeon).", "r²SCAN+rVV10 elastic constants in VASP, 6 runs (96 to 104 atoms): 765 to 1,900 s each on 16 vCPUs (AMD EPYC, Intel Xeon).", "HSE06 levels in VASP, 4 runs (96 to 104 atoms): 162 to 324 s each on 16 vCPUs (AMD EPYC, Intel Xeon).", "r²SCAN optical spectrum in VASP, 4 runs (96 to 104 atoms): 582 to 774 s each on 16 vCPUs (AMD EPYC)."]}